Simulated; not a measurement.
{"formula": "Hf5NbRh4", "space_group": "P4/mmm", "property": "plasma frequency and Fermi velocity", "method": {"name": "r²SCAN", "program": "The DFT code and BoltzTraP2 26.3.1", "known_error": "In our tests on 28 metals, its plasma frequencies missed the measured ones by 13% in the median and were mostly too high, most of all in the magnets Fe and FeSn, at 1.7 and 2.6 times the measured."}, "notes": ["BoltzTraP2 interpolated the bands from 304 irreducible k-points. The sums over the Fermi surface are at 300 K, without spin–orbit coupling. The plasma frequency is Drude's, unscreened. All electrons are taken to have one mean free path λ, which isn't calculated. Correlations that make electrons heavier are left out."], "structure": {"cell": {"a": 3.306, "c": 16.195}, "sites": [["Hf", "1a", 0, 0, 0], ["Hf", "2g", 0, 0, 0.1954], ["Hf", "2g", 0, 0, 0.3923], ["Nb", "1d", 0.5, 0.5, 0.5], ["Rh", "2h", 0.5, 0.5, 0.0965], ["Rh", "2h", 0.5, 0.5, 0.2877]], "relaxed_in": "r²SCAN", "starting_structure": "a calculated one from the Alexandria database"}, "values": {"plasma_frequency_eV": 4.5, "rms_fermi_velocity_1e5_m_per_s": 4.4, "resistivity_times_mean_free_path_1e-16_ohm_m2": 11.4, "lowest_plasma_frequency_eV": 2.05, "highest_plasma_frequency_eV": 5.32, "resistivity_times_mean_free_path_along_best_axis_1e-16_ohm_m2": 8.32, "resistivity_times_mean_free_path_along_worst_axis_1e-16_ohm_m2": 42.0}, "ground_state": {"method": "r²SCAN", "program": "dft", "energy_above_hull_meV_per_atom": 43, "magnetic_order": "none"}, "notes_on_the_results": {"notes": ["The plasma frequency is 5.32 eV in the ab plane and 2.05 along c, with a root mean square of 4.50. On their own k-mesh, these sums have 0.71 states per eV and atom at the Fermi level.", "The resistivity times λ is 8.32 × 10⁻¹⁶ Ω m² in the ab plane and 42.0 along c, with a harmonic mean of 11.4."]}, "run_times": {"this_property": ["r²SCAN single point with band energies (10 atoms, 288 k-points, bands at 56 k-points): 24 s on 4 vCPUs (AMD EPYC).", "r²SCAN single point with band energies, 4 runs (10 atoms, 288 k-points): from 14 s (bands at 128 k-points) to 27 s (bands at 320 k-points) on 16 vCPUs (AMD EPYC), summing to 80 s.", "BoltzTraP2, band interpolation and Boltzmann transport, 3 runs (10 atoms, 9 bands): from 5 s (56 irreducible k-points) to 7 s (128 irreducible k-points) on 4 vCPUs (Intel Xeon), summing to 18 s.", "Together these used 24 vCPU-minutes."]}}